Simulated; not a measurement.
{"formula": "Ta2O5", "space_group": "C2/c", "property": "a dopant's or impurity's charge states, levels and formation energy", "of": {"defect": "Rh on Ta's site"}, "series": ["Guests on Ta's site in Ta2O5 (C2/c)", "Rh on Ta's site in different crystals"], "results": {"r²SCAN": {"method": {"name": "r²SCAN supercell at one k-point, searched from several starting structures in PBEsol, corrected for its size, and set against HSE06's band edges", "program": "VASP 6.6.1 for the supercells and the alignment of the band edges, and our DFT code for the host's permittivities, gap in HSE06 and competing phases, with our own scripts for the search, the relaxations and the size correction", "known_error": "As it's run here, against 33 measured levels of 4d and 5d metals on a site (21 in Si or Ge), this method was 0.18 eV off on average, or 14% of the gap (35% at worst), and mostly too high, where guessing mid-gap is 26% off. Any that it didn't find in the gap (5) count as at its edge. That passed our mark. The tests of the method as it's run here weren't blind: the calculation, and our rules for which values count, were refined after results on those cases had been seen, though nothing was fitted to them. Formation energies were checked only for 8 interstitial 3d metals in Si, and were 0.43 eV (16%) from measured ones on average, and mostly too low.", "formation_energies": "They are VASP's, all raised by 0.04 eV, which is our DFT code's difference from it on single points at a charge of −2, each with its own elements. That is because VASP's PAW files here are lighter."}, "values": {"host_band_gap_in_HSE06_eV": 4.74, "stable_charges": [4, 3, 2, 1, 0, -1, -2, -3], "transition_levels": [{"charges": "+4/+3", "above_valence_band_eV": 0.19, "below_conduction_band_eV": 4.55}, {"charges": "+3/+2", "above_valence_band_eV": 0.49, "below_conduction_band_eV": 4.25}, {"charges": "+2/+1", "above_valence_band_eV": 0.7, "below_conduction_band_eV": 4.04}, {"charges": "+1/0", "above_valence_band_eV": 1.31, "below_conduction_band_eV": 3.43}, {"charges": "0/-1", "above_valence_band_eV": 1.86, "below_conduction_band_eV": 2.88}, {"charges": "-1/-2", "above_valence_band_eV": 2.16, "below_conduction_band_eV": 2.58}, {"charges": "-2/-3", "above_valence_band_eV": 4.32, "below_conduction_band_eV": 0.42}], "formation_energy_with_fermi_level_at_valence_band_top_eV": {"+4": -0.55, "+3": -0.36, "+2": 0.13, "+1": 0.83, "0": 2.14, "-1": 4.0, "-2": 6.16, "-3": 10.48, "-4": 15.4}, "formation_energy_with_fermi_level_in_mid_gap_eV": 1.42, "growth_for_these_energies": {"favours_the_defect": "most", "chemical_potentials_from_elements_at_0_K_eV": {"Rh": -0.72, "Ta": -8.07}, "in_equilibrium_with": ["O₂ gas at 1000 K and 1 bar", "solid RhTaO₄ from our own calculations"]}, "unpaired_electrons": {"+4": 0, "+3": 1, "+2": 2, "+1": 3, "0": 2, "-1": 1, "-2": 0, "-3": 1}, "capture_of_a_carrier": {"charge_before": -1, "captures": "electron", "zero_phonon_line_eV": 2.58, "relaxation_energy_eV": 0.7, "mean_phonon_energy_meV": 85, "huang_rhys_factor": 8.2, "classical_barrier_to_nonradiative_capture_eV": 1.27, "emission_peak_if_radiative_eV": 1.88, "emission_width_at_300_K_eV": 0.59}}, "bader_charges": {"method": "Bader's partition of r²SCAN's density in our DFT code, on VASP's structures and spins, in units of e. They are usually much smaller than formal charges.", "by_the_cell's_charge": {"+4": {"guest": 2.18, "atom_that_it_replaces": 3.05, "nearest_neighbours": [{"element": "O", "count": 6, "mean_charge": -0.87, "in_the_perfect_crystal": -1.23}]}, "+3": {"guest": 2.06, "atom_that_it_replaces": 3.05, "nearest_neighbours": [{"element": "O", "count": 6, "mean_charge": -0.87, "in_the_perfect_crystal": -1.23}]}, "+2": {"guest": 2.05, "atom_that_it_replaces": 3.05, "nearest_neighbours": [{"element": "O", "count": 6, "mean_charge": -0.93, "in_the_perfect_crystal": -1.23}]}, "+1": {"guest": 2.02, "atom_that_it_replaces": 3.05, "nearest_neighbours": [{"element": "O", "count": 6, "mean_charge": -0.99, "in_the_perfect_crystal": -1.23}]}, "0": {"guest": 1.91, "atom_that_it_replaces": 3.05, "nearest_neighbours": [{"element": "O", "count": 6, "mean_charge": -1.04, "in_the_perfect_crystal": -1.23}]}, "−1": {"guest": 1.76, "atom_that_it_replaces": 3.05, "nearest_neighbours": [{"element": "O", "count": 6, "mean_charge": -1.09, "in_the_perfect_crystal": -1.23}]}, "−2": {"guest": 1.54, "atom_that_it_replaces": 3.05, "nearest_neighbours": [{"element": "O", "count": 6, "mean_charge": -1.12, "in_the_perfect_crystal": -1.23}]}, "−3": {"guest": 1.33, "atom_that_it_replaces": 3.05, "nearest_neighbours": [{"element": "O", "count": 6, "mean_charge": -1.13, "in_the_perfect_crystal": -1.23}]}}}, "second_code": {"method": "Our DFT code repeated the stable states in r²SCAN as single points on VASP's structures and spins, with its own PAW files and its own energies of the elements. It then searched each for a lower electronic state, with the spin free and the atoms held. The structures, the band edges, any change in a larger supercell and any hydrogen-like estimate are taken from the first calculation, so those aren't checked.", "levels_above_valence_band": {"(+4/+3)": {"VASP_eV": 0.19, "dft_eV": 0.2, "difference_as_percent_of_the_gap": 0.2}, "(+3/+2)": {"VASP_eV": 0.49, "dft_eV": 0.51, "difference_as_percent_of_the_gap": 0.3}, "(+2/+1)": {"VASP_eV": 0.7, "dft_eV": 0.71, "difference_as_percent_of_the_gap": 0.4}, "(+1/0)": {"VASP_eV": 1.31, "dft_eV": 1.33, "difference_as_percent_of_the_gap": 0.3}, "(0/−1)": {"VASP_eV": 1.86, "dft_eV": 1.88, "difference_as_percent_of_the_gap": 0.4}, "(−1/−2)": {"VASP_eV": 2.16, "dft_eV": 2.17, "difference_as_percent_of_the_gap": 0.3}, "(−2/−3)": {"VASP_eV": 4.32, "dft_eV": 4.33, "difference_as_percent_of_the_gap": 0.0}}, "formation_energy_from_the_elements_in_mid_gap": {"VASP_eV": 8.73, "dft_eV": 8.77, "difference_as_percent": 0.4}, "search_by_charge": {"+4": "It found a state 0.17 eV below its first run, with opposed moments and no net spin.", "+3": "It found no state more than 0.05 eV lower.", "+2": "It found no state more than 0.05 eV lower.", "+1": "It found no state more than 0.05 eV lower.", "0": "It found no state more than 0.05 eV lower.", "−1": "It found no state more than 0.05 eV lower.", "−2": "It found no state more than 0.05 eV lower.", "−3": "It found no state more than 0.05 eV lower."}}, "g0w0": {"method": "Our DFT code ran G₀W₀ from r²SCAN, without spin–orbit coupling, on the host's own cell, with a k-mesh of 3×3×3, and on the defect's closed shells, with the supercell's 70 sites and one k-point. A closed shell's quasiparticle gives the level with the atoms held, and our own code corrects that for the cell's size, taking its charge as a point. VASP's energy of the relaxation that follows is added where an electron leaves, and subtracted where one arrives. A level that takes several electrons at once is the mean of its steps. These levels weren't converged in the cell's size or checked against measurements, and a d or f level can depend strongly on the functional from which G₀W₀ starts.", "host's_gap_eV": 4.9, "levels": {"(−1/−2)": {"r²SCAN's_level_as_percent_of_HSE06's_gap": 46, "G₀W₀'s_level_above_its_valence_band_eV": 2.07, "as_percent_of_its_gap": 42, "steps": [{"from_charge": -2, "to_charge": -1, "G₀W₀'s_level_with_the_atoms_held_eV": 1.49, "r²SCAN's_relaxation_energy_eV": 0.58}]}, "(−2/−3)": {"r²SCAN's_level_as_percent_of_HSE06's_gap": 91, "G₀W₀'s_level_above_its_valence_band_eV": 4.64, "as_percent_of_its_gap": 95, "steps": [{"from_charge": -2, "to_charge": -3, "G₀W₀'s_level_with_the_atoms_held_eV": 5.03, "r²SCAN's_relaxation_energy_eV": 0.39}]}}}}, "HSE06": {"method": {"name": "HSE06 supercell at one k-point, with the atoms relaxed from where r²SCAN left them after a search in PBEsol, and also from where the other hybrid did, and corrected for its size", "program": "Our DFT code, after the semilocal runs in VASP 6.6.1, with our own scripts for the search, the relaxations and the size correction", "known_error": "As it's run here, against 33 measured levels of 4d and 5d metals on a site (21 in Si or Ge), this method was 0.12 eV off on average, or 10% of the gap (32% at worst), and mostly too high, where guessing mid-gap is 26% off. Any that it didn't find in the gap (6) count as at its edge. That passed our mark. The tests of the method as it's run here weren't blind: the calculation, and our rules for which values count, were refined after results on those cases had been seen, though nothing was fitted to them."}, "values": {"host_band_gap_eV": 4.75, "stable_charges": null, "transition_levels": [{"charges": "+3/+2", "above_valence_band_eV": null, "below_conduction_band_eV": null}, {"charges": "+2/+1", "above_valence_band_eV": null, "below_conduction_band_eV": null}, {"charges": "+1/0", "above_valence_band_eV": null, "below_conduction_band_eV": null}, {"charges": "0/-1", "above_valence_band_eV": null, "below_conduction_band_eV": null}, {"charges": "-1/-2", "above_valence_band_eV": null, "below_conduction_band_eV": null}, {"charges": "-2/-3", "above_valence_band_eV": null, "below_conduction_band_eV": null}]}}, "DD-RSH-CAM": {"method": {"name": "DD-RSH-CAM supercell at one k-point, with the atoms relaxed from where r²SCAN left them after a search in PBEsol, and also from where the other hybrid did, and corrected for its size", "program": "Our DFT code, after the semilocal runs in VASP 6.6.1, with our own scripts for the search, the relaxations and the size correction", "known_error": "As it's run here, against 31 measured levels of 4d and 5d metals on a site (21 in Si or Ge), this method was 0.17 eV off on average, or 13% of the gap (32% at worst), and mostly too high, where guessing mid-gap is 25% off. Any that it didn't find in the gap (6) count as at its edge. That passed our mark. It gave no value for 2 more. The tests of the method as it's run here weren't blind: the calculation, and our rules for which values count, were refined after results on those cases had been seen, though nothing was fitted to them."}, "values": {"host_band_gap_eV": 5.64, "stable_charges": [3, 2, 1, 0, -1, -2, -3], "transition_levels": [{"charges": "+3/+2", "above_valence_band_eV": 1.29, "below_conduction_band_eV": 4.35}, {"charges": "+2/+1", "above_valence_band_eV": 1.49, "below_conduction_band_eV": 4.15}, {"charges": "+1/0", "above_valence_band_eV": 1.75, "below_conduction_band_eV": 3.89}, {"charges": "0/-1", "above_valence_band_eV": 2.07, "below_conduction_band_eV": 3.57}, {"charges": "-1/-2", "above_valence_band_eV": 2.47, "below_conduction_band_eV": 3.18}, {"charges": "-2/-3", "above_valence_band_eV": 4.67, "below_conduction_band_eV": 0.97}], "capture_of_a_carrier": {"charge_before": -1, "captures": "electron", "zero_phonon_line_eV": 3.18, "relaxation_energy_eV": 1.58, "mean_phonon_energy_meV": 55, "huang_rhys_factor": 28.7, "classical_barrier_to_nonradiative_capture_eV": 0.4, "emission_peak_if_radiative_eV": 1.6, "emission_width_at_300_K_eV": 0.78}}}}, "agreement": "The functionals r²SCAN and DD-RSH-CAM agree that this defect can turn positive (a donor level) or negative (an acceptor level), but not on its charges: in r²SCAN it is stable at a charge of +4, +3, +2, +1, 0, −1, −2 and −3; in DD-RSH-CAM at +3, +2, +1, 0, −1, −2 and −3. A level counts here however deep it is, and needn't dope the crystal. The defect has no settled list of charges in HSE06. Of the levels that can be compared, (+3/+2) differs most: r²SCAN and DD-RSH-CAM put it 10% and 23% of the way up their gaps, and differ by 13% of the gap. Levels that aren't settled in HSE06 are left out of this comparison, and may differ more. These results aren't independent: the hybrids start from r²SCAN's structures and spins, or from each other's, and try no other charge, and r²SCAN takes HSE06's band edges. At a charge of +3 their spins differ, with a net moment of 1 μB in r²SCAN, 1 μB in HSE06 and 3 μB in DD-RSH-CAM.", "formation_energy_from_the_elements_in_mid_gap": {"about": "The guest comes from its element at 0 K, and any atom that it replaces returns to its own, so no compound limits their chemical potentials. The Fermi level is in the middle of HSE06's gap, and each method has its own lowest charge there. The elements have r²SCAN's structures and magnetic orders in each method, but for weak moments and moves worth under 0.05 eV, and any change that r²SCAN found in a larger supercell is added in each. Unless it's noted otherwise, the r²SCAN and rev-vdW-DF2 values are VASP's, shifted by our DFT code's difference from it on single points in r²SCAN. The HSE06 value comes from the same code and supercells as its levels, with no dispersion forces. The rev-vdW-DF2 value comes from single points in VASP on r²SCAN's structures and spins, at each charge within 0.5 eV of the lowest in r²SCAN. HSE06's and rev-vdW-DF2's formation energies haven't been checked against measurements.", "r²SCAN": {"program": "VASP, shifted towards our DFT code", "charge": -2, "energy_eV": 8.77}, "HSE06": {"no_value": "It isn't settled in this method."}, "rev-vdW-DF2": {"program": "VASP, shifted towards our DFT code", "charge": -2, "energy_eV": 8.51}, "agreement": {"on_the_sign": "they agree", "spread_eV": 0.26, "spread_as_percent_of_the_mean_size": 3}}, "explaining_quantities": {"about": "These are for the first supercell, and the charges that came out stable, except those whose energy is only an estimate. Each functional relaxes from the last one's structure, and stops once it's predicted to gain under 8 meV more (16 in r²SCAN, after its first step), so distances may be a few hundredths of an Å off its own minimum, or still the last one's. One k-point can split bonds that should be equal, by as much as 6% for a soft centre in a narrow gap, and so a splitting of that size doesn't show a real distortion. A guest's move off its site may be false too. Orbitals are Kohn–Sham ones at the supercell's one k-point, which misses the band edges, and count from that functional's own valence-band top with no correction for the cell's charge, so they aren't transition levels. The nearest atoms needn't all be bonded.", "host_band_edges_on_r²SCAN's_structure_with_the_mean_potentials_aligned": {"r²SCAN": {"valence_band_top_eV": 0.0, "conduction_band_bottom_eV": 3.63}, "HSE06": {"valence_band_top_eV": -0.72, "conduction_band_bottom_eV": 4.02}}, "host_static_permittivity_in_r²SCAN_principal_values": [20.1, 29.1, 47.3], "r²SCAN": {"moments_and_shares": "within VASP's atomic spheres", "nearest_atoms_of_the_replaced_atom_Å": {"O": [1.84, 1.91, 1.99, 1.99, 2.13, 2.16]}, "by_charge": {"+4": {"no_atom_moved_in_this_functional": true, "nearest_atoms_Å": {"O": [1.8, 1.86, 1.88, 1.89, 1.97, 1.98]}, "guest_off_its_site_Å": 0.15, "largest_move_of_a_host_atom_Å": 0.17, "the_cell's_moment_μB": 0, "highest_filled_orbital": {"eV": -0.11, "percent_on_the_guest": 3}, "lowest_empty_orbital": {"eV": 0.02, "percent_on_the_guest": 28}}, "+3": {"nearest_atoms_Å": {"O": [1.81, 1.89, 1.89, 1.95, 1.98, 1.99]}, "guest_off_its_site_Å": 0.17, "largest_move_of_a_host_atom_Å": 0.15, "the_cell's_moment_μB": 1, "moment_on_the_guest_μB": 0.72, "highest_filled_orbital": {"eV": -0.12, "percent_on_the_guest": 2}, "lowest_empty_orbital": {"eV": 0.12, "percent_on_the_guest": 17}}, "+2": {"nearest_atoms_Å": {"O": [1.82, 1.89, 1.9, 1.95, 1.98, 2.0]}, "guest_off_its_site_Å": 0.16, "largest_move_of_a_host_atom_Å": 0.12, "the_cell's_moment_μB": 2, "moment_on_the_guest_μB": 0.93, "highest_filled_orbital": {"eV": -0.1, "percent_on_the_guest": 0}, "lowest_empty_orbital": {"eV": 0.4, "percent_on_the_guest": 22}}, "+1": {"nearest_atoms_Å": {"O": [1.81, 1.91, 1.93, 1.96, 2.01, 2.02]}, "guest_off_its_site_Å": 0.13, "largest_move_of_a_host_atom_Å": 0.11, "the_cell's_moment_μB": 3, "moment_on_the_guest_μB": 1.24, "highest_filled_orbital": {"eV": -0.05, "percent_on_the_guest": 2}, "lowest_empty_orbital": {"eV": 0.79, "percent_on_the_guest": 44}}, "0": {"nearest_atoms_Å": {"O": [1.79, 1.94, 1.96, 2.02, 2.04, 2.05]}, "guest_off_its_site_Å": 0.14, "largest_move_of_a_host_atom_Å": 0.12, "the_cell's_moment_μB": 2, "moment_on_the_guest_μB": 0.97, "highest_filled_orbital": {"eV": 0.54, "percent_on_the_guest": 47}, "lowest_empty_orbital": {"eV": 1.21, "percent_on_the_guest": 51}}, "-1": {"nearest_atoms_Å": {"O": [1.89, 1.93, 1.99, 2.04, 2.04, 2.05]}, "guest_off_its_site_Å": 0.17, "largest_move_of_a_host_atom_Å": 0.12, "the_cell's_moment_μB": 1, "moment_on_the_guest_μB": 0.59, "highest_filled_orbital": {"eV": 0.89, "percent_on_the_guest": 55}, "lowest_empty_orbital": {"eV": 1.41, "percent_on_the_guest": 58}}, "-2": {"nearest_atoms_Å": {"O": [1.95, 1.96, 2.0, 2.05, 2.08, 2.08]}, "guest_off_its_site_Å": 0.18, "largest_move_of_a_host_atom_Å": 0.17, "the_cell's_moment_μB": 0, "highest_filled_orbital": {"eV": 1.3, "percent_on_the_guest": 64}, "lowest_empty_orbital": {"eV": 3.54, "percent_on_the_guest": 28}}, "-3": {"nearest_atoms_Å": {"O": [1.98, 2.05, 2.05, 2.09, 2.11, 2.15]}, "guest_off_its_site_Å": 0.17, "largest_move_of_a_host_atom_Å": 0.18, "the_cell's_moment_μB": 1, "moment_on_the_guest_μB": 0.55, "highest_filled_orbital": {"eV": 3.26, "percent_on_the_guest": 47}, "lowest_empty_orbital": {"eV": 3.68, "percent_on_the_guest": 17}}}}, "HSE06": {"moments_and_shares": "Hirshfeld's and Voronoi's, in our DFT code", "nearest_atoms_of_the_replaced_atom_Å": {"O": [1.83, 1.91, 1.98, 1.99, 2.12, 2.15]}, "by_charge": {"+3": {"is_settled": false, "nearest_atoms_Å": {"O": [1.76, 1.87, 1.91, 1.98, 2.0, 2.0]}, "guest_off_its_site_Å": 0.15, "largest_move_of_a_host_atom_Å": 0.26, "the_cell's_moment_μB": 1, "moment_on_the_guest_μB": 0.83, "highest_filled_orbital": {"eV": -0.12, "percent_on_the_guest": 0}, "lowest_empty_orbital": {"eV": 1.9, "percent_on_the_guest": 26}}, "+2": {"is_settled": false, "nearest_atoms_Å": {"O": [1.77, 1.86, 1.89, 1.99, 2.01, 2.01]}, "guest_off_its_site_Å": 0.18, "largest_move_of_a_host_atom_Å": 0.21, "the_cell's_moment_μB": 2, "moment_on_the_guest_μB": 1.02, "highest_filled_orbital": {"eV": -0.12, "percent_on_the_guest": 0}, "lowest_empty_orbital": {"eV": 1.71, "percent_on_the_guest": 28}}, "+1": {"is_settled": false, "nearest_atoms_Å": {"O": [1.76, 1.91, 1.92, 1.94, 2.02, 2.02]}, "guest_off_its_site_Å": 0.14, "largest_move_of_a_host_atom_Å": 0.2, "the_cell's_moment_μB": 3, "moment_on_the_guest_μB": 1.13, "highest_filled_orbital": {"eV": 0.03, "percent_on_the_guest": 9}, "lowest_empty_orbital": {"eV": 1.92, "percent_on_the_guest": 28}}, "0": {"is_settled": false, "nearest_atoms_Å": {"O": [1.75, 1.92, 1.96, 2.01, 2.02, 2.05]}, "guest_off_its_site_Å": 0.14, "largest_move_of_a_host_atom_Å": 0.17, "the_cell's_moment_μB": 2, "moment_on_the_guest_μB": 0.95, "highest_filled_orbital": {"eV": 0.31, "percent_on_the_guest": 30}, "lowest_empty_orbital": {"eV": 2.48, "percent_on_the_guest": 43}}, "-1": {"is_settled": false, "nearest_atoms_Å": {"O": [1.86, 1.92, 1.99, 2.03, 2.04, 2.05]}, "guest_off_its_site_Å": 0.16, "largest_move_of_a_host_atom_Å": 0.13, "the_cell's_moment_μB": 1, "moment_on_the_guest_μB": 0.59, "highest_filled_orbital": {"eV": 0.68, "percent_on_the_guest": 40}, "lowest_empty_orbital": {"eV": 2.62, "percent_on_the_guest": 51}}, "-2": {"is_settled": false, "nearest_atoms_Å": {"O": [1.95, 1.95, 2.0, 2.05, 2.08, 2.09]}, "guest_off_its_site_Å": 0.19, "largest_move_of_a_host_atom_Å": 0.18, "the_cell's_moment_μB": 0, "highest_filled_orbital": {"eV": 1.09, "percent_on_the_guest": 51}, "lowest_empty_orbital": {"eV": 4.74, "percent_on_the_guest": 15}}, "-3": {"is_settled": false, "nearest_atoms_Å": {"O": [1.97, 2.02, 2.1, 2.13, 2.21, 2.29]}, "guest_off_its_site_Å": 0.17, "largest_move_of_a_host_atom_Å": 0.27, "the_cell's_moment_μB": 1, "moment_on_the_guest_μB": 0.77, "highest_filled_orbital": {"eV": 2.85, "percent_on_the_guest": 57}, "lowest_empty_orbital": {"eV": 4.86, "percent_on_the_guest": 4}}}}, "DD-RSH-CAM": {"moments_and_shares": "Hirshfeld's and Voronoi's, in our DFT code", "nearest_atoms_of_the_replaced_atom_Å": {"O": [1.82, 1.9, 1.98, 1.99, 2.12, 2.14]}, "by_charge": {"+3": {"nearest_atoms_Å": {"O": [1.75, 1.88, 1.97, 1.98, 1.99, 2.01]}, "guest_off_its_site_Å": 0.19, "largest_move_of_a_host_atom_Å": 0.3, "the_cell's_moment_μB": 3, "moment_on_the_guest_μB": 0.74, "highest_filled_orbital": {"eV": -0.06, "percent_on_the_guest": 10}, "lowest_empty_orbital": {"eV": 3.14, "percent_on_the_guest": 29}}, "+2": {"nearest_atoms_Å": {"O": [1.79, 1.86, 1.98, 1.98, 1.99, 2.03]}, "guest_off_its_site_Å": 0.23, "largest_move_of_a_host_atom_Å": 0.17, "the_cell's_moment_μB": 2, "moment_on_the_guest_μB": 0.77, "highest_filled_orbital": {"eV": -0.08, "percent_on_the_guest": 12}, "lowest_empty_orbital": {"eV": 3.26, "percent_on_the_guest": 47}}, "+1": {"nearest_atoms_Å": {"O": [1.76, 1.9, 1.95, 2.0, 2.01, 2.02]}, "guest_off_its_site_Å": 0.18, "largest_move_of_a_host_atom_Å": 0.2, "the_cell's_moment_μB": 3, "moment_on_the_guest_μB": 0.88, "highest_filled_orbital": {"eV": 0.02, "percent_on_the_guest": 19}, "lowest_empty_orbital": {"eV": 3.28, "percent_on_the_guest": 42}}, "0": {"nearest_atoms_Å": {"O": [1.76, 1.91, 1.98, 2.0, 2.03, 2.06]}, "guest_off_its_site_Å": 0.17, "largest_move_of_a_host_atom_Å": 0.18, "the_cell's_moment_μB": 2, "moment_on_the_guest_μB": 0.85, "highest_filled_orbital": {"eV": 0.21, "percent_on_the_guest": 24}, "lowest_empty_orbital": {"eV": 3.5, "percent_on_the_guest": 48}}, "-1": {"nearest_atoms_Å": {"O": [1.88, 1.93, 2.0, 2.04, 2.06, 2.1]}, "guest_off_its_site_Å": 0.17, "largest_move_of_a_host_atom_Å": 0.14, "the_cell's_moment_μB": 1, "moment_on_the_guest_μB": 0.17, "highest_filled_orbital": {"eV": 0.67, "percent_on_the_guest": 44}, "lowest_empty_orbital": {"eV": 4.41, "percent_on_the_guest": 14}}, "-2": {"nearest_atoms_Å": {"O": [1.94, 1.95, 2.0, 2.05, 2.07, 2.11]}, "guest_off_its_site_Å": 0.18, "largest_move_of_a_host_atom_Å": 0.18, "the_cell's_moment_μB": 0, "highest_filled_orbital": {"eV": 0.82, "percent_on_the_guest": 45}, "lowest_empty_orbital": {"eV": 5.7, "percent_on_the_guest": 10}}, "-3": {"nearest_atoms_Å": {"O": [1.99, 1.99, 2.1, 2.11, 2.26, 2.34]}, "guest_off_its_site_Å": 0.18, "largest_move_of_a_host_atom_Å": 0.32, "the_cell's_moment_μB": 1, "moment_on_the_guest_μB": 0.82, "highest_filled_orbital": {"eV": 2.33, "percent_on_the_guest": 56}, "lowest_empty_orbital": {"eV": 5.77, "percent_on_the_guest": 2}}}}}, "structure": {"host": {"relaxed_in": "r²SCAN", "relaxed_by": "our DFT code", "cell": {"a": 12.823, "b": 4.867, "c": 5.535, "beta": 103.8}, "sites": [["Ta", "8f", 0.1403, 0.2463, 0.2657], ["O", "4e", 0, 0.1033, 0.25], ["O", "8f", 0.1103, 0.4453, 0.9752], ["O", "8f", 0.2049, 0.0705, 0.6276]], "starting_structure": "a calculated one from the Open Quantum Materials Database"}, "defect_in_r²SCAN": {"supercell_vectors_Å": [[6.411, -7.301, 0.028], [-7.755, -2.434, 5.341], [-5.068, -7.301, -5.397]], "the_16_nearest_atoms_from_the_guest_by_charge_Å": {"+4": [["O", -0.07, 0.9, -1.55], ["O", -1.72, -0.69, -0.17], ["O", -0.73, 1.43, 0.97], ["O", 0.88, -1.47, -0.81], ["O", 0.28, -0.88, 1.74], ["O", 1.74, 0.82, 0.45], ["Ta", 2.18, 0.0, 2.44], ["O", 2.71, -1.51, 1.27], ["O", 0.91, 3.21, -0.85], ["O", -2.82, 1.39, -1.45], ["O", -1.17, -1.7, -2.9], ["O", 2.37, 1.49, -2.19], ["Ta", -3.59, -0.05, -0.32], ["O", -0.71, -3.42, 0.99], ["Ta", -0.72, 2.44, 2.63], ["O", 1.12, 1.53, 3.13]], "+3": [["O", -0.09, 0.87, -1.59], ["O", -0.73, 1.45, 0.96], ["O", -1.75, -0.72, -0.16], ["O", 0.9, -1.51, -0.85], ["O", 1.75, 0.81, 0.44], ["O", 0.3, -0.9, 1.76], ["Ta", 2.19, 0.01, 2.42], ["O", 2.7, -1.52, 1.25], ["O", 0.92, 3.2, -0.89], ["O", -2.89, 1.43, -1.46], ["O", 2.38, 1.5, -2.24], ["O", -1.17, -1.73, -2.93], ["Ta", -3.59, -0.05, -0.35], ["Ta", -0.72, 2.43, 2.59], ["O", -0.71, -3.42, 0.97], ["O", 1.13, 1.52, 3.12]], "+2": [["O", -0.08, 0.89, -1.59], ["O", -1.75, -0.7, -0.17], ["O", -0.74, 1.46, 0.96], ["O", 0.91, -1.5, -0.85], ["O", 1.75, 0.83, 0.44], ["O", 0.27, -0.87, 1.78], ["Ta", 2.15, -0.01, 2.42], ["O", 2.77, -1.5, 1.28], ["O", 0.92, 3.24, -0.87], ["O", -2.92, 1.45, -1.44], ["O", -1.18, -1.71, -2.91], ["Ta", -3.58, -0.04, -0.33], ["O", 2.39, 1.52, -2.22], ["O", -0.74, -3.41, 0.98], ["Ta", -0.75, -2.46, 2.56], ["Ta", -0.73, 2.43, 2.59]], "+1": [["O", -0.09, 0.89, -1.58], ["O", -1.77, -0.7, -0.16], ["O", -0.74, 1.47, 1.0], ["O", 0.91, -1.53, -0.82], ["O", 1.76, 0.85, 0.47], ["O", 0.27, -0.85, 1.82], ["Ta", 2.14, 0.01, 2.44], ["O", 2.77, -1.48, 1.31], ["O", 0.91, 3.27, -0.84], ["O", -1.19, -1.7, -2.89], ["O", -2.93, 1.47, -1.4], ["Ta", -3.57, -0.04, -0.28], ["O", 2.39, 1.54, -2.19], ["Ta", -0.75, -2.43, 2.58], ["O", -0.75, -3.4, 1.02], ["Ta", -0.73, 2.44, 2.59]], "0": [["O", -0.07, 0.87, -1.57], ["O", -0.77, 1.47, 1.01], ["O", -1.8, -0.75, -0.17], ["O", 0.25, -0.86, 1.81], ["O", 1.78, 0.85, 0.48], ["O", 0.93, -1.61, -0.86], ["Ta", 2.12, 0.0, 2.43], ["O", 2.76, -1.5, 1.32], ["O", 0.91, 3.26, -0.83], ["Ta", -3.54, -0.08, -0.28], ["O", -2.94, 1.44, -1.4], ["O", -1.2, -1.71, -2.9], ["O", 2.4, 1.53, -2.19], ["Ta", -0.74, 2.42, 2.58], ["Ta", -0.76, -2.44, 2.57], ["O", -0.75, -3.42, 1.02]], "-1": [["O", -0.1, 0.9, -1.66], ["O", -0.78, 1.46, 1.0], ["O", -1.84, -0.73, -0.22], ["O", 1.78, 0.87, 0.47], ["O", 0.92, -1.6, -0.87], ["O", 0.24, -0.88, 1.83], ["Ta", 2.07, 0.0, 2.41], ["O", 2.73, -1.5, 1.3], ["O", 0.9, 3.29, -0.84], ["Ta", -3.55, -0.09, -0.31], ["O", -1.24, -1.72, -2.91], ["Ta", -0.8, 2.42, 2.56], ["Ta", -0.78, -2.44, 2.56], ["O", 2.42, 1.54, -2.21], ["O", -3.0, 1.47, -1.42], ["Ta", 0.53, 2.36, -2.74]], "-2": [["O", -0.77, 1.5, 0.99], ["O", -0.1, 0.95, -1.71], ["O", -1.85, -0.71, -0.24], ["O", 1.79, 0.89, 0.44], ["O", 0.24, -0.87, 1.88], ["O", 0.96, -1.6, -0.93], ["Ta", 2.05, 0.02, 2.38], ["O", 2.74, -1.48, 1.27], ["O", 0.91, 3.32, -0.87], ["Ta", -3.54, -0.07, -0.34], ["Ta", -0.78, -2.42, 2.53], ["Ta", -0.81, 2.45, 2.52], ["O", -1.23, -1.7, -2.94], ["O", -0.79, -3.39, 0.98], ["Ta", 0.49, 2.33, -2.74], ["Ta", 2.69, -2.43, -0.31]], "-3": [["O", -0.09, 0.95, -1.73], ["O", -1.89, -0.76, -0.23], ["O", -0.81, 1.62, 0.97], ["O", 0.25, -0.85, 1.9], ["O", 1.84, 0.92, 0.48], ["O", 1.01, -1.65, -0.95], ["Ta", 2.06, 0.04, 2.36], ["O", 2.75, -1.47, 1.27], ["Ta", -3.54, -0.06, -0.34], ["O", 0.93, 3.32, -0.86], ["Ta", -0.76, -2.4, 2.54], ["O", -1.2, -1.69, -2.93], ["O", -0.77, -3.37, 0.98], ["Ta", -0.8, 2.47, 2.53], ["Ta", 0.51, 2.34, -2.72], ["O", -2.97, 1.5, -1.44]]}}}, "notes": {"on all the methods": ["Charges from +4 to −4 were calculated, in a supercell of 70 atoms whose images lie 9.7 Å apart. There, at one mean-value k-point, away from Γ, VASP relaxed 137 defect structures with PBEsol, and then, with r²SCAN, the best at each charge that the defect held. A relaxation stops, often at its first step in the second functional, once it is predicted to gain under 4 meV more in the first or 8 meV in the second (16 after its first step), and that gain is counted. One that runs out of steps may have up to 50 meV left. The size correction (after Kumagai and Oba) uses a static permittivity of 20 to 47 by axis. Of the structures in PBEsol, 40 began from random distortions, at charges of +4, +3, +2, +1, 0, −1, −2 and −3. Where PBEsol left other forms near the best there, the lowest few were relaxed in r²SCAN too. That stage found no clearly lower state that is counted.", "With r²SCAN, VASP also ran the states that are stable or nearly so in a larger supercell, of 168 atoms whose images lie 12.8 Å apart, but at a charge of +4, a filled level lies too near an empty one there to be sure that it holds its electrons. So they all keep the first cell's energies, of which that state's is less sure than usual.", "Only the nearest neighbours are listed, so longer bonds may be left out.", "Every value leaves out spin–orbit coupling, which in r²SCAN narrows the host's gap by 0.03 eV (1%).", "The host was relaxed with its symmetry kept. On a coarser k-mesh that both codes took, VASP's gap with the supercell's PAW files differs from our DFT code's in HSE06 by −0.093 eV (−2.0%), and in DD-RSH-CAM by −0.162 eV (−2.9%). The conduction-band bottom is set by our DFT code's gap, so depths below it from VASP's cells would change by as much against VASP's own.", "DD-RSH-CAM's share of exact exchange comes from the electronic permittivity in r²SCAN, and wasn't made self-consistent. Fitted to the screening in the random-phase approximation on r²SCAN's bands, its inverse range is 1.43 Å⁻¹.", "The search can still miss a lower structure. In 91 settled defects of a random sample, twelve further random starting structures at each charge that they held lowered the least energy at some Fermi level by over 0.1 eV in 11, in r²SCAN's first supercell. The median of those falls was 0.4 eV (17% of the gap), and the largest 1.9 eV. Counting unstable charges too, 27 of 424 states fell by over 0.1 eV. This record's values include no such further random structures.", "To scale any error here, 0.1 eV is 2.1% of this crystal's gap in HSE06. The tests and other runs of ours that the methods' notes cite mostly used earlier builds of the programs."], "on r²SCAN": ["At a charge of +4, r²SCAN in our DFT code has a state with opposed moments and no net spin that lies 0.17 eV lower on the same structure. It has a carrier in a wide orbital, which that functional's narrow gap favours, so it may be false.", "Aligned by the mean electrostatic potential, HSE06's valence-band top lies 0.72 eV below r²SCAN's, and its conduction-band bottom 0.39 eV above r²SCAN's, whose gap is 3.63 eV with the supercell's settings. Unless it is said below, a deep level stays put while those edges move, so its depth changes by that edge's shift.", "Where one more hole or electron leaves the structure and the other spins much as they were, the number of such carriers that are taken to move with their band edge grows by at most one, and beyond the stable charges it doesn't fall. ", "At a charge of −2, it has 6 O at 1.95 to 2.08 Å, where Ta had 6 O at 1.84 to 2.15 Å. At a charge of −3, with one unpaired electron and 55% of the atoms' spin on one Rh, it has 6 O at 1.98 to 2.15 Å, where Ta had 6 O at 1.84 to 2.15 Å. At a charge of −1, with one unpaired electron and 60% of the atoms' spin on one Rh, it has 6 O at 1.89 to 2.05 Å, where Ta had 6 O at 1.84 to 2.15 Å. At a charge of 0, with two unpaired electrons and 83% of the atoms' spin on one Rh and one O, it has 6 O at 1.79 to 2.05 Å, where Ta had 6 O at 1.84 to 2.15 Å. At a charge of +1, with three unpaired electrons and 67% of the atoms' spin on one Rh and one O, it has 6 O at 1.81 to 2.02 Å, where Ta had 6 O at 1.84 to 2.15 Å.", "At a charge of −1 the defect can capture an electron from the conduction-band bottom, which frees 2.58 eV. The atoms then move, by 1.4 amu^½ Å in mass-weighted distance, and give 0.70 eV to phonons, so the emission peaks at 1.88 eV. Of that relaxation, 0.34 eV is the correction for the cell's size, mostly for the ions' polarisation beyond it. The motion and its forces are only those within the cell. By the forces that set off that motion, the phonons' mean energy is 85 meV, and so the Huang–Rhys factor is 8.2. That makes the band 0.57 eV wide at half its height in the cold, and 0.59 eV at 300 K. The two states' parabolas cross 1.3 eV up, which is the classical barrier to capture without light. Any error in HSE06's gap passes into these energies. Stiff modes rule the phonons' mean energy, so the Huang–Rhys factor is a lower bound. This isn't the light of a transition within Rh's own d or f shells, which wasn't calculated. In our tests of an earlier version of this method in GaN, emission peaks were 0.15 to 0.9 eV too low, or 4 to 26% of its gap.", "Where Rh has a partly filled d or f shell, its levels are less sure, since r²SCAN misplaces such a shell. That near the valence-band top, and at so high a charge, (+4/+3) may not lie in the gap at all, given the error of the correction for the cell's size.", "O₂ is taken as no richer than at 1000 K and 1 bar, and all else is at 0 K. With the Fermi level less than 0.14 eV above the valence-band top, or less than 1.66 eV below the conduction-band bottom, its energy is below zero, so it would form until it had pushed the Fermi level back.", "At a charge of −4, where it isn't stable, the last carriers may be the band's own, which only so small a cell holds near the defect. The level (+4/+3) lies inside r²SCAN's own valence band, and would leave the gap if it moved with that edge to HSE06's. The level (+3/+2) lies inside r²SCAN's own valence band, and would leave the gap if it moved with that edge to HSE06's. The level (+2/+1) lies inside r²SCAN's own valence band, and would leave the gap if it moved with that edge to HSE06's. By this method, the last hole at a charge of +4 and +3 is bound hardly more deeply, if at all, than one that traps itself in the perfect crystal, which gains 0.50 eV with its self-interaction avoided. So it may belong or pass to the host, and those charges may not be stable. The charge +2 is stable by only 0.10 eV, which is within this method's error, so it may not be stable at all. Its structure at a charge of +4, +3 and +2 isn't described here, and may differ by bonds that are broken or made. In such a compound of Ta, HSE06's gap may be too wide as well as too narrow, and the levels' depths err with it. The edges' error also passes into the formation energies of charged states, and of those with a shallow or localised carrier.", "The chemical potentials rest on energies at 0 K in r²SCAN, by our DFT code, of the elements, the host and any competing phases, each relaxed within its symmetry and searched for lower magnetic states in small cells. Those phases were picked from lists of known and predicted crystals by earlier calculations and learned potentials' estimates, so one may have been missed. Unmeasured cells that seem to be only the host with a little of the guest weren't counted.", "The potentials depend on a compound of which our lists have no measured structure. If it isn't really so stable, the defect would usually cost less."], "on HSE06": ["Our DFT code then relaxed the perfect cell and eleven of the defect's structures in HSE06, on the same lattice. The perfect cell's atoms moved by up to 0.04 Å, which gained 0.10 eV, and the defect's structures were given the same moves beforehand. The valence-band top and the gap of 4.75 eV are HSE06's by our DFT code for the crystal's own cell, whose atoms were relaxed likewise, but on a k-mesh and with its symmetry kept. That widened the gap by 0.01 eV.", "At each structure's end our DFT code searched for a lower electronic state, with the net spin free. The atoms were held in that search, so it can miss a state that is lower only once they have moved. At a charge of +4 it found a state 1.23 eV lower, with a net moment of 2.0 μB, which isn't counted, since the host's atoms take moments in it. At a charge of −4 it found a state 0.06 eV lower, with a net moment of 0.0 μB, which isn't counted, since a carrier is in a band or a wide orbital there, which gains too much by exchange with itself in so small a cell.", "At a charge of +3 the defect was also relaxed from the structure and spin that it has in DD-RSH-CAM, which gave no clearly lower state that it holds tightly. At a charge of −4 the defect was also relaxed from the structure and spin that it has in DD-RSH-CAM, which gave no clearly lower state that it holds tightly.", "As the Fermi level rises through the gap, the defect's charge seems to go from +3 to +2, then +1, then 0, then −1, then −2, then −3. (+3/+2) isn't settled, and came out 0.41 eV above the valence-band top and 4.34 eV below the conduction-band bottom. (+2/+1) isn't settled, and came out 0.59 eV above the valence-band top and 4.16 eV below the conduction-band bottom. (+1/0) isn't settled, and came out 0.98 eV above the valence-band top and 3.77 eV below the conduction-band bottom. (0/−1) isn't settled, and came out 1.67 eV above the valence-band top and 3.08 eV below the conduction-band bottom. (−1/−2) isn't settled, and came out 1.93 eV above the valence-band top and 2.82 eV below the conduction-band bottom. (−2/−3) isn't settled, and came out 4.29 eV above the valence-band top and 0.46 eV below the conduction-band bottom.", "Counting from the valence-band top, the study from r²SCAN's energies, in HSE06's gap of 4.74 eV on r²SCAN's structure, has (+4/+3) at 0.19 eV; (+3/+2) at 0.49 eV; (+2/+1) at 0.70 eV; (+1/0) at 1.31 eV; (0/−1) at 1.86 eV; (−1/−2) at 2.16 eV; (−2/−3) at 4.32 eV.", "At a charge of −2, it has 6 O at 1.95 to 2.09 Å, where Ta had 6 O at 1.83 to 2.15 Å. At a charge of −1, with one unpaired electron and 82% of the atoms' spin on one Rh and one O, it has 6 O at 1.86 to 2.05 Å, where Ta had 6 O at 1.83 to 2.15 Å. At a charge of −3, with one unpaired electron and 76% of the atoms' spin on one Rh, it has 6 O at 1.97 to 2.29 Å, where Ta had 6 O at 1.83 to 2.15 Å. At a charge of 0, with two unpaired electrons and 87% of the atoms' spin on one Rh and one O, it has 6 O at 1.75 to 2.05 Å, where Ta had 6 O at 1.83 to 2.15 Å. At a charge of +1, with three unpaired electrons and 85% of the atoms' spin on one Rh and two O, it has 6 O at 1.76 to 2.02 Å, where Ta had 6 O at 1.83 to 2.15 Å.", "The defect's own relaxation in HSE06 gained 0.21 eV at +4, 0.37 eV at +3, 0.24 eV at +2, 0.11 eV at +1, 0.05 eV at 0, 0.01 eV at −1, 0.01 eV at −2, 0.21 eV at −3 and 0.04 eV at −4.", "The following capture's numbers are only for information, and aren't settled, since its level isn't. At a charge of −1 the defect can capture an electron from the conduction-band bottom, which frees 2.82 eV. The atoms then move, by 1.5 amu^½ Å in mass-weighted distance, and give 0.86 eV to phonons, so the emission peaks at 1.96 eV. Of that relaxation, 0.36 eV is the correction for the cell's size, mostly for the ions' polarisation beyond it. The motion and its forces are only those within the cell. By the forces that set off that motion, the phonons' mean energy is 89 meV, and so the Huang–Rhys factor is 9.7. That makes the band 0.65 eV wide at half its height in the cold, and 0.67 eV at 300 K. The two states' parabolas cross 1.1 eV up, which is the classical barrier to capture without light. Any error in HSE06's gap passes into these energies.", "Where Rh has a partly filled d or f shell, its levels are less sure, since its starting structures and spins come from semilocal functionals, and a hybrid too can misplace such a shell. ", "In such a compound of Ta, HSE06's gap may be too wide as well as too narrow, and the levels' depths err with it.", "The search can miss holes that are trapped on separate anions, and the hybrid was given a further start for them only where its notes say so, on one choice of atoms. So a state with several holes may lie lower than any here, by some tenths of an eV or more, which would move or add levels on the valence band's side."], "on DD-RSH-CAM": ["Our DFT code then relaxed the perfect cell and ten of the defect's structures in DD-RSH-CAM, on the same lattice. The perfect cell's atoms moved by up to 0.07 Å, which gained 0.39 eV, and the defect's structures were given the same moves beforehand. The valence-band top and the gap of 5.64 eV are DD-RSH-CAM's by our DFT code for the crystal's own cell, whose atoms were relaxed likewise, but on a k-mesh and with its symmetry kept. That widened the gap by 0.02 eV. DD-RSH-CAM's share of exact exchange falls from 100% at short range to 19% at long range, which is the inverse of the crystal's electronic permittivity, and is half way between at 0.3 Å. Where a band edge is made of d levels whose shell isn't full, DD-RSH-CAM's gap can be far too wide: by 1 to 3 eV in the monoxides from MnO to NiO (Liu et al., 2020, J. Phys.: Condens. Matter 32, 015502). In our tests it is 0.7 eV too wide in TiO₂, whose shell is empty, and in LiCoO₂, whose cobalt has no moment, it is 6.5 eV where HSE06 gives 4.2.", "At each structure's end our DFT code searched for a lower electronic state, with the net spin free. The atoms were held in that search, so it can miss a state that is lower only once they have moved. At a charge of +4 it found a state 3.74 eV lower, with a net moment of 0.0 μB, which isn't counted, since the host's atoms take moments in it. At a charge of +3 the state that counts is that search's, with three unpaired electrons, and lies 0.03 eV below the state with one unpaired electron from which the search began, which is part of its gain on relaxing. At a charge of +2 that search didn't finish.", "At a charge of −4 the defect was also relaxed from the structure and spin that it has in HSE06, which gave no clearly lower state that it holds tightly.", "As the Fermi level rises through the gap, the defect's charge goes from +3 to +2, then +1, then 0, then −1, then −2, then −3. (+3/+2) lies 1.29 eV above the valence-band top and 4.35 eV below the conduction-band bottom. (+2/+1) lies 1.49 eV above the valence-band top and 4.15 eV below the conduction-band bottom. (+1/0) lies 1.75 eV above the valence-band top and 3.89 eV below the conduction-band bottom. (0/−1) lies 2.07 eV above the valence-band top and 3.57 eV below the conduction-band bottom. (−1/−2) lies 2.47 eV above the valence-band top and 3.18 eV below the conduction-band bottom. (−2/−3) lies 4.67 eV above the valence-band top and 0.97 eV below the conduction-band bottom.", "Counting from the valence-band top, the study from r²SCAN's energies, in HSE06's gap of 4.7 eV, has (+4/+3) at 0.19 eV; (+3/+2) at 0.49 eV; (+2/+1) at 0.70 eV; (+1/0) at 1.31 eV; (0/−1) at 1.86 eV; (−1/−2) at 2.16 eV; (−2/−3) at 4.32 eV. That puts (+4/+3) 4.55 eV, (+3/+2) 4.25 eV, (+2/+1) 4.04 eV, (+1/0) 3.43 eV, (0/−1) 2.88 eV, (−1/−2) 2.58 eV and (−2/−3) 0.42 eV below HSE06's conduction-band bottom.", "At a charge of −2, it has 6 O at 1.94 to 2.11 Å, where Ta had 6 O at 1.82 to 2.14 Å. At a charge of −1, with one unpaired electron and 75% of the atoms' spin on one O, it has 6 O at 1.88 to 2.10 Å, where Ta had 6 O at 1.82 to 2.14 Å. At a charge of −3, with one unpaired electron and 81% of the atoms' spin on one Rh, it has 6 O at 1.99 to 2.34 Å, where Ta had 6 O at 1.82 to 2.14 Å. At a charge of 0, with two unpaired electrons and 91% of the atoms' spin on one O and one Rh, it has 6 O at 1.76 to 2.06 Å, where Ta had 6 O at 1.82 to 2.14 Å. At a charge of +1, with three unpaired electrons and 91% of the atoms' spin on two O and one Rh, it has 6 O at 1.76 to 2.02 Å, where Ta had 6 O at 1.82 to 2.14 Å.", "The defect's own relaxation in DD-RSH-CAM gained 0.31 eV at +4, 0.85 eV at +3, 0.67 eV at +2, 0.49 eV at +1, 0.13 eV at 0, 0.18 eV at −1, 0.03 eV at −2, 0.36 eV at −3 and 0.23 eV at −4.", "At a charge of −1 the defect can capture an electron from the conduction-band bottom, which frees 3.18 eV. The atoms then move, by 3.4 amu^½ Å in mass-weighted distance, and give 1.58 eV to phonons, so the emission peaks at 1.60 eV. Of that relaxation, 0.38 eV is the correction for the cell's size, mostly for the ions' polarisation beyond it. The motion and its forces are only those within the cell. By the forces that set off that motion, the phonons' mean energy is 55 meV, and so the Huang–Rhys factor is 29. That makes the band 0.69 eV wide at half its height in the cold, and 0.78 eV at 300 K. The two states' parabolas cross 0.40 eV up, which is the classical barrier to capture without light. Any error in DD-RSH-CAM's gap passes into these energies. Stiff modes rule the phonons' mean energy, so the Huang–Rhys factor is a lower bound. This isn't the light of a transition within Rh's own d or f shells, which wasn't calculated. This hybrid's light, as it's calculated here, wasn't checked against measurement.", "Where Rh has a partly filled d or f shell, its levels are less sure, since its starting structures and spins come from semilocal functionals, and a hybrid too can misplace such a shell.", "The charge +2 is stable by only 0.10 eV, which is within this method's error, so it may not be stable at all. In the study in r²SCAN, the last hole at a charge of +3 is bound hardly more deeply, if at all, than one that traps itself in the perfect crystal, which gains 0.50 eV with its self-interaction avoided. So it may belong or pass to the host, and that charge may not be stable.", "The search can miss holes that are trapped on separate anions, and the hybrid was given a further start for them only where its notes say so, on one choice of atoms. So a state with several holes may lie lower than any here, by some tenths of an eV or more, which would move or add levels on the valence band's side."]}, "run_times": ["HSE06 single point, with a search for lower states, in our DFT code, 2 runs (70 atoms): 223 to 444 s each on 8 vCPUs (AMD EPYC).", "HSE06 relaxation, with a search for lower states, in our DFT code (70 atoms): 16 s on one H200.", "HSE06 band edges of the host in our DFT code (14 atoms): 24 s on 16 vCPUs (AMD EPYC).", "HSE06 relaxation of the host's own cell in our DFT code (14 atoms): 191 s on 8 vCPUs (Intel Xeon).", "HSE06 band edges of the host in our DFT code (14 atoms): 157 s on 8 vCPUs (Intel Xeon).", "HSE06 relaxation, with a search for lower states, in our DFT code, 11 runs (70 atoms): 772 to 6,961 s each on 8 vCPUs (AMD EPYC, Intel Xeon).", "DD-RSH-CAM single point, with a search for lower states, in our DFT code, 2 runs (70 atoms): 620 to 972 s each on 8 vCPUs (AMD EPYC, Intel Xeon).", "DD-RSH-CAM relaxation, with a search for lower states, in our DFT code, 11 runs (70 atoms): 625 to 30,151 s each on 8 vCPUs (AMD EPYC, Intel Xeon).", "DD-RSH-CAM band edges of the host in our DFT code (14 atoms): 86 s on 16 vCPUs (AMD EPYC).", "DD-RSH-CAM relaxation of the host's own cell in our DFT code (14 atoms): 487 s on 8 vCPUs (Intel Xeon).", "DD-RSH-CAM band edges of the host in our DFT code (14 atoms): 159 s on 8 vCPUs (AMD EPYC).", "HSE06 single point of a reference in our DFT code, 2 runs (1 atoms): 18 to 27 s each on 8 vCPUs (AMD EPYC).", "r²SCAN single point, with a search for lower states, in our DFT code, 9 runs (70 atoms): 41 to 874 s each on 8 vCPUs (AMD EPYC, Intel Xeon).", "r²SCAN single point of a reference in our DFT code, 2 runs (1 atoms): 3 to 4 s each on 8 vCPUs (AMD EPYC).", "G₀W₀ of the host in our DFT code (14 atoms): 18 s on 16 vCPUs (AMD EPYC).", "G₀W₀ of a doped supercell in our DFT code (70 atoms): 344 s on 16 vCPUs (Intel Xeon)."]}